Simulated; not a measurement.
{"material": "amorphous SiO₂/largely crystalline HfO₂ with an oxide layer of 75% Ca and 25% Ti", "family": "dipole layers between amorphous silica and largely crystalline hafnia", "design": {"dopant": "Ti", "codopant": "Ca", "share": 75}, "added_cations_1e14_per_cm2": {"Ca": 5.44, "Ti": 1.81}, "method": "Learned potentials made this structure. NEP89 quenched the two films, and PET-MAD relaxed them, and then, with every mass set to 25 u, melted the middle of the stack at 5000 K, held it at 3200 K for 4.5 ps, cooled it to 1400 K in 9 ps and then to 100 K, and relaxed it. r²SCAN at 500 eV (PAW, Γ point, dipole correction) then relaxed it for up to 12 steps, towards 0.12 eV/Å. Atoms tagged 0 stayed where the potentials put them, and those tagged 2 moved as one body. The undoped stacks' and crystalline oxides' values were calculated beforehand in the DFT code, with the same PAW files. A threshold shift is the vacuum step of a blank, which is the same stack with a layer of HfO₂, less this stack's.", "check_against_measurements": "This method missed its check: for six elements, differences between mean shifts were 0.32 V off, where 0.25 was allowed and predicting no change gives 0.44. That supports a large change's direction, and not its size. The other quantities are unchecked. No measured shift was compared for Ca. Measured with Ti alone, in other stacks: about +0.25 V for 1 nm of its oxide (Maeng et al., Applied Physics Letters 96, 082905, 2010).", "limits": "There is no silicon channel, gate metal or fixed charge, and the layer was put at the interface by hand. The potentials have no explicit long-range electrostatics. PET-MAD's energies favour large dipoles more than r²SCAN's do, so it probably exaggerates differences between layers. The slab's free faces can set its gap. The melt's height is fixed by an assumed volume for each oxide, which the added thickness mostly repeats.", "note": "This is one small glass. Its step scatters from glass to glass by 0.6 to 1.2 V, depending on the layer, so only the mean of many is a prediction. A state's shares are as the DFT code divides it among the atoms, and another division would give other shares.", "zero_of_the_shifts": "The blank only adds HfO₂ to HfO₂, which should shift nothing, yet its vacuum step lies 0.26 ± 0.05 V from that of the stack with no layer, for an unknown cause. So the zero of these shifts is unsure by about that much, and those from the blank were mostly more negative than the measured ones.", "threshold_shift_of_all_cells_V": {"mean": -0.563, "standard_error": 0.072, "cells": 128, "mean_from_the_stack_with_no_layer": -0.298}, "r2SCAN": {"vacuum_step_hafnia_less_silica_eV": -1.051, "slab_gap_eV": 3.389, "highest_filled_state_shares": {"O": 0.94, "Si": 0.06, "Hf": 0.0, "Ca": 0.01, "Ti": 0.0}, "lowest_empty_state_shares": {"O": 0.19, "Si": 0.01, "Hf": 0.03, "Ca": 0.01, "Ti": 0.76}, "threshold_shift_V": -0.575, "largest_force_left_eV_per_angstrom": 0.083, "dopants": {"Ca": {"effective_coordination_number": 5.27, "oxygen_bond_angstrom": 2.383, "share_of_its_oxygens_on_Si": 0.38, "share_of_its_oxygens_on_Hf": 0.76}, "Ti": {"effective_coordination_number": 4.41, "oxygen_bond_angstrom": 1.874, "share_of_its_oxygens_on_Si": 0.3, "share_of_its_oxygens_on_Hf": 0.7}}, "Si_O_Si_bridges": 41, "oxygens_on_one_Si": 13, "O_O_bonds": 0}, "structure_from_the_learned_potentials": {"cell_angstrom": [10.5, 10.5, 29.0], "elements": "O O O Si O Si Si Si O O O O O O Si O Si Si O O O O O O Si O Si O O Si Si Si O Si O O O Si Si O O O O O O O O Si O O O Si O Si O O O O O O Si O Si O Si O Si O Si O Si O O O O O O O Hf O O O O O O Hf Hf Hf O Hf O Hf O O Hf O O O O O O O O O O Hf O O Hf O O O O Hf O Hf Hf O O O O Hf O Hf O O Hf O O O Hf Hf O O Hf Hf Hf Hf O Hf Hf O O Hf O O Ca O Ti Ca Ca O O O Ti O Ca O Ca O O Ca", "tags": "101000111111111001111000110001010101111100111011101011100000001001110000112112112122122211111222121211211222112211112222212112211111212222212221111111111111111111", "positions_angstrom": [[0.061, 8.094, 10.818], [4.009, 0.845, 5.903], [9.639, 4.413, 13.761], [4.506, 9.771, 6.018], [3.148, 3.468, 6.371], [2.521, 4.906, 6.967], [4.552, 4.975, 11.323], [9.624, 0.791, 9.508], [6.613, 0.61, 12.169], [5.717, 2.588, 17.836], [8.419, 2.577, 12.327], [10.113, 4.528, 16.321], [3.118, 5.742, 10.884], [5.413, 5.12, 15.632], [7.323, 1.724, 13.172], [4.399, 2.02, 8.263], [7.486, 9.611, 6.21], [4.069, 2.507, 9.806], [6.192, 2.635, 13.845], [2.512, 2.792, 10.251], [7.095, 8.16, 11.227], [7.993, 0.663, 6.068], [10.472, 0.589, 6.453], [8.596, 8.468, 5.795], [5.416, 0.138, 11.204], [5.808, 5.938, 11.163], [9.773, 7.464, 6.351], [3.448, 8.718, 5.307], [9.188, 4.302, 8.481], [2.842, 9.995, 12.473], [3.411, 1.947, 6.966], [5.099, 6.506, 16.411], [0.634, 7.739, 5.462], [1.376, 1.984, 11.115], [2.069, 1.305, 7.624], [1.996, 0.548, 11.574], [8.126, 6.245, 9.767], [9.372, 5.225, 9.779], [2.449, 5.992, 9.474], [8.721, 0.057, 10.505], [2.666, 6.396, 6.259], [0.243, 10.16, 8.848], [0.518, 5.916, 9.548], [4.853, 3.853, 10.204], [0.699, 2.779, 12.378], [9.349, 5.873, 6.278], [5.795, 10.005, 9.804], [0.617, 8.105, 12.411], [2.134, 7.553, 9.144], [8.902, 1.745, 8.347], [4.565, 1.448, 10.878], [9.834, 4.478, 6.992], [4.383, 9.709, 12.044], [9.72, 3.526, 12.438], [0.161, 1.888, 10.096], [1.863, 9.152, 7.147], [10.144, 7.732, 7.928], [6.03, 9.548, 5.437], [9.42, 3.087, 6.187], [0.948, 4.583, 7.141], [9.185, 1.55, 6.746], [3.348, 5.159, 8.324], [6.696, 6.981, 10.293], [7.209, 9.273, 7.772], [2.166, 7.961, 6.033], [8.23, 0.734, 14.088], [0.486, 7.668, 9.318], [3.705, 6.381, 17.253], [1.078, 0.036, 7.508], [4.611, 9.432, 7.616], [5.838, 8.989, 8.57], [5.655, 7.423, 8.959], [0.509, 2.65, 17.692], [9.016, 9.432, 15.848], [1.687, 4.35, 23.64], [3.892, 2.054, 15.693], [5.476, 7.497, 20.048], [4.126, 0.84, 23.69], [9.095, 3.214, 17.568], [0.351, 4.295, 20.054], [1.722, 2.603, 21.684], [6.392, 6.81, 17.449], [1.686, 0.849, 23.637], [6.938, 7.844, 23.641], [5.769, 0.84, 20.044], [5.563, 4.344, 22.167], [0.315, 4.346, 22.165], [8.232, 6.093, 23.265], [0.526, 6.694, 13.2], [6.601, 2.559, 19.582], [2.828, 3.464, 18.287], [1.773, 7.707, 17.244], [8.33, 7.485, 19.289], [4.128, 4.342, 23.691], [5.563, 0.842, 22.168], [9.376, 0.845, 23.693], [7.377, 9.656, 17.75], [1.724, 9.594, 21.683], [6.078, 10.344, 15.265], [9.379, 4.344, 23.691], [8.216, 1.951, 16.409], [2.948, 8.319, 18.965], [9.695, 2.597, 21.875], [2.414, 8.563, 15.573], [8.42, 4.891, 18.711], [8.23, 9.592, 23.266], [9.7, 9.598, 21.877], [4.447, 2.592, 21.878], [3.972, 1.824, 17.609], [1.453, 5.88, 18.361], [6.973, 6.095, 21.682], [9.698, 6.095, 21.872], [0.399, 7.96, 20.088], [4.619, 3.624, 14.635], [10.133, 7.339, 17.554], [1.633, 4.495, 16.794], [8.229, 2.594, 23.268], [4.448, 9.591, 21.875], [6.974, 9.589, 21.684], [6.938, 4.346, 23.638], [1.688, 7.843, 23.634], [4.209, 9.696, 15.376], [1.724, 6.091, 21.679], [10.131, 6.246, 19.29], [10.408, 9.28, 13.202], [4.448, 6.092, 21.875], [0.312, 0.848, 22.168], [8.412, 2.029, 19.118], [0.293, 0.807, 20.052], [5.763, 4.446, 20.019], [1.684, 9.767, 19.486], [1.371, 2.547, 19.519], [9.38, 7.842, 23.687], [0.976, 9.58, 17.667], [0.315, 7.844, 22.163], [5.566, 7.842, 22.168], [2.979, 6.092, 23.263], [2.978, 2.594, 23.266], [4.128, 7.842, 23.691], [6.839, 6.162, 19.447], [2.98, 9.591, 23.265], [6.972, 2.593, 21.685], [6.935, 0.843, 23.638], [8.312, 7.928, 17.018], [9.596, 4.5, 11.151], [1.203, 6.299, 15.733], [3.38, 6.18, 19.657], [4.225, 4.598, 12.85], [10.04, 5.841, 14.831], [0.632, 10.071, 15.171], [2.748, 6.502, 14.076], [2.736, 4.345, 15.168], [4.102, 10.312, 17.225], [4.931, 7.752, 15.366], [7.711, 0.261, 15.891], [2.882, 0.009, 13.997], [8.345, 9.515, 12.323], [8.62, 6.748, 15.332], [5.244, 9.383, 18.903], [2.775, 1.005, 19.24], [2.233, 8.461, 12.355], [8.539, 10.137, 19.702]]}, "structure_after_r2SCAN": {"cell_angstrom": [10.5, 10.5, 29.0], "elements": "O O O Si O Si Si Si O O O O O O Si O Si Si O O O O O O Si O Si O O Si Si Si O Si O O O Si Si O O O O O O O O Si O O O Si O Si O O O O O O Si O Si O Si O Si O Si O Si O O O O O O O Hf O O O O O O Hf Hf Hf O Hf O Hf O O Hf O O O O O O O O O O Hf O O Hf O O O O Hf O Hf Hf O O O O Hf O Hf O O Hf O O O Hf Hf O O Hf Hf Hf Hf O Hf Hf O O Hf O O Ca O Ti Ca Ca O O O Ti O Ca O Ca O O Ca", "tags": "101000111111111001111000110001010101111100111011101011100000001001110000112112112122122211111222121211211222112211112222212112211111212222212221111111111111111111", "positions_angstrom": [[0.06, 8.073, 10.796], [4.009, 0.845, 5.903], [9.656, 4.344, 13.723], [4.506, 9.771, 6.018], [3.148, 3.468, 6.371], [2.521, 4.906, 6.967], [4.598, 4.962, 11.279], [9.638, 0.799, 9.509], [6.662, 0.552, 12.173], [5.807, 2.523, 17.716], [8.472, 2.531, 12.23], [10.194, 4.482, 16.248], [3.157, 5.736, 10.873], [5.532, 5.046, 15.553], [7.42, 1.674, 13.123], [4.399, 2.02, 8.263], [7.486, 9.611, 6.21], [4.116, 2.493, 9.809], [6.311, 2.594, 13.815], [2.562, 2.774, 10.254], [7.078, 8.184, 11.198], [7.993, 0.663, 6.068], [10.472, 0.589, 6.453], [8.596, 8.468, 5.795], [5.465, 0.124, 11.195], [5.852, 5.928, 11.15], [9.773, 7.464, 6.351], [3.448, 8.718, 5.307], [9.188, 4.302, 8.481], [2.869, 9.952, 12.399], [3.411, 1.947, 6.966], [5.212, 6.455, 16.287], [0.634, 7.739, 5.462], [1.413, 1.953, 11.079], [2.069, 1.305, 7.624], [2.017, 0.497, 11.494], [8.158, 6.258, 9.775], [9.392, 5.221, 9.775], [2.465, 5.995, 9.471], [8.755, 0.074, 10.532], [2.666, 6.396, 6.259], [0.243, 10.16, 8.848], [0.543, 5.906, 9.532], [4.894, 3.857, 10.148], [0.744, 2.739, 12.35], [9.349, 5.873, 6.278], [5.814, 10.035, 9.772], [0.666, 8.047, 12.367], [2.149, 7.556, 9.141], [8.902, 1.745, 8.347], [4.637, 1.465, 10.902], [9.834, 4.478, 6.992], [4.419, 9.676, 11.996], [9.762, 3.479, 12.388], [0.201, 1.897, 10.051], [1.863, 9.152, 7.147], [10.144, 7.732, 7.928], [6.03, 9.548, 5.437], [9.42, 3.087, 6.187], [0.948, 4.583, 7.141], [9.185, 1.55, 6.746], [3.348, 5.159, 8.324], [6.715, 6.985, 10.278], [7.209, 9.273, 7.772], [2.166, 7.961, 6.033], [8.362, 0.706, 14.022], [0.5, 7.654, 9.303], [3.817, 6.347, 17.128], [1.078, 0.036, 7.508], [4.611, 9.432, 7.616], [5.838, 8.989, 8.57], [5.655, 7.423, 8.959], [0.601, 2.581, 17.59], [9.124, 9.384, 15.764], [1.816, 4.303, 23.52], [4.0, 1.961, 15.57], [5.593, 7.455, 19.928], [4.255, 0.794, 23.57], [9.193, 3.151, 17.478], [0.468, 4.232, 19.931], [1.851, 2.556, 21.563], [6.497, 6.762, 17.331], [1.815, 0.803, 23.516], [7.068, 7.797, 23.52], [5.883, 0.789, 19.925], [5.692, 4.297, 22.046], [0.444, 4.299, 22.044], [8.361, 6.046, 23.144], [0.584, 6.618, 13.117], [6.694, 2.511, 19.462], [2.932, 3.383, 18.158], [1.899, 7.636, 17.113], [8.448, 7.428, 19.177], [4.258, 4.296, 23.57], [5.692, 0.795, 22.047], [9.505, 0.798, 23.572], [7.474, 9.607, 17.64], [1.853, 9.547, 21.562], [6.202, 10.229, 15.124], [9.508, 4.298, 23.57], [8.309, 1.885, 16.336], [3.048, 8.261, 18.847], [9.824, 2.55, 21.754], [2.533, 8.465, 15.435], [8.526, 4.841, 18.609], [8.359, 9.545, 23.146], [9.829, 9.551, 21.756], [4.576, 2.545, 21.757], [4.075, 1.735, 17.481], [1.574, 5.821, 18.25], [7.102, 6.048, 21.561], [9.827, 6.048, 21.751], [0.509, 7.913, 19.961], [4.719, 3.567, 14.556], [10.242, 7.268, 17.431], [1.716, 4.421, 16.699], [8.358, 2.548, 23.147], [4.577, 9.544, 21.754], [7.104, 9.542, 21.563], [7.067, 4.3, 23.517], [1.817, 7.796, 23.514], [4.313, 9.615, 15.229], [1.853, 6.044, 21.558], [10.247, 6.185, 19.171], [10.472, 9.206, 13.187], [4.578, 6.045, 21.754], [0.441, 0.801, 22.047], [8.509, 1.982, 19.029], [0.404, 0.755, 19.932], [5.869, 4.405, 19.898], [1.765, 9.688, 19.356], [1.5, 2.478, 19.401], [9.509, 7.796, 23.566], [1.089, 9.512, 17.523], [0.444, 7.797, 22.042], [5.696, 7.795, 22.047], [3.108, 6.045, 23.142], [3.107, 2.547, 23.145], [4.257, 7.795, 23.57], [6.952, 6.117, 19.33], [3.109, 9.544, 23.144], [7.101, 2.546, 21.564], [7.064, 0.796, 23.517], [8.424, 7.878, 16.91], [9.651, 4.488, 11.131], [1.3, 6.216, 15.626], [3.509, 6.126, 19.532], [4.292, 4.546, 12.796], [10.109, 5.779, 14.757], [0.735, 10.039, 15.12], [2.822, 6.407, 13.973], [2.84, 4.268, 15.098], [4.22, 10.222, 17.074], [5.043, 7.67, 15.215], [7.803, 0.192, 15.816], [2.909, -0.029, 13.922], [8.398, 9.45, 12.321], [8.696, 6.721, 15.218], [5.326, 9.336, 18.795], [2.879, 0.917, 19.103], [2.273, 8.417, 12.264], [8.63, 10.095, 19.598]]}, "run_times": ["melt and quench of 2 cells with the learned potential PET-MAD, 64 runs (162 atoms): 3,599 to 6,695 s each on 4 vCPUs (AMD EPYC, Intel Xeon).", "r²SCAN relaxation, 128 runs (162 atoms): 122 to 796 s each on 16 vCPUs (AMD EPYC, Intel Xeon).", "HSE06 single point, 4 runs (162 atoms): 448 to 781 s each on 16 vCPUs (AMD EPYC, Intel Xeon)."]}